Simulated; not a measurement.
{"step": "SiI3N(C(CH3)(NCH(CH3)2))(CH(CH3)2)* → iPr-amd* + SiI3*", "abbreviations": {"iPr-amd": "N,N'-diisopropylacetamidinate, C8H17N2"}, "face": "δ-Ni₂Si(100)", "about": "Part of a network of reactions for the thermal atomic layer deposition of Ni2Si on itself. The slab was cut from the crystal at rev-vdW-DF2's lattice (a = 5.016, b = 3.715, c = 7.040 Å), and is 6.9 Å thick, with its lowest 44% of atoms held and Ni outermost. In rev-vdW-DF2 it had the lowest surface energy, by only 1 to 3%, of 57 endings of 9 low-index faces that aren't polar, each in its smallest cell, at chemical potentials midway between those of the film's equilibria with its two neighbouring solids. In rev-vdW-DF2's tests of this slab with Cl, CO and an adatom, a finer k-mesh than the energies' moved an energy of adsorption by up to 0.007 eV (0.5%), a wider cell (where the site was the same) by 0.009 eV (0.7%), and more held layers by 0.07 eV (5.0%), where the percentages are of those energies' mean size. The film is taken to be this form of the crystal, though it may grow in another, or be amorphous.", "method": "Plane-wave PAW DFT in our DFT code. rev-vdW-DF2 made the structures and vibrations, from starts that learned potentials proposed, and r²SCAN+rVV10, optB88-vdW and RPBE are single points on those structures. optB88-vdW is close kin to rev-vdW-DF2, so their agreement shows little, and RPBE has no dispersion, so it binds large fragments too weakly. A star marks what is adsorbed. Each fragment is alone in its cell on a clean face, where a film that grows is crowded and rough. Energies are electronic, with no zero-point energy unless they say so. The slab is Ni72Si36, with its lowest 48 atoms held, in a cell of 1.57 nm² by 25 Å, with a dipole correction. Its k-mesh is 2×2 shifted for structures and 2×2 shifted for energies, which are extrapolated from a Gaussian smearing of 0.2 eV. Each energy had a search for lower electronic states. rev-vdW-DF2's also tested for a magnet, and the other methods have spin only where it found one. Wavenumbers are with the slab held still, so by the reduced mass the stretch of a bond to one of its atoms is too low, by up to about half where that atom is much the lighter. Reactants and products are each at their lowest found, and apart, from runs that aren't among those timed here. For a metal complex that any cycle doses, a whole silane, H2, O2, O3 and N2O, that is only among the forms in which it lands from the gas. Free molecules and solids were relaxed in rev-vdW-DF2 too, in cells and meshes of their own, and each method has one cutoff for them and the slab. Atoms count as bonded within 1.22 times the sum of their covalent radii plus 0.1 Å, and hollows of different stacking aren't told apart.", "search": "The learned potential PET-MAD began 36 scans and 80 guesses with the bonds half made, and refined the lowest. Another learned potential climbed from 32 copies of the lowest tops. DFT tried 4 of the lowest paths, and a lower one may exist. Moves between sites and conformers are taken to be faster than the step. One calculator jumped between all these structures, which is the likely cause of any warning on its trajectory's energy.", "known_errors": ["Against 15 barriers of small molecules on Ru, Rh, Ir and NiAl, derived from measurements (three are those of functionals that match molecular beams, one of them RPBE), the mean absolute error was 0.41 eV (46% of the mean size) in rev-vdW-DF2, 0.50 (55%) in r²SCAN+rVV10, 0.35 (39%) in optB88-vdW and 0.16 (18%) in RPBE. On average rev-vdW-DF2 put the 7 from the gas 0.56 eV (77%) too low, the 5 splittings on the surface 0.29 eV (31%) too low and the 3 recombinations 0.28 eV (22%) too high. In rev-vdW-DF2, 29 differences between them of over 0.2 eV (0.87 on average) were 58% off, and 86% had the right sign. So rev-vdW-DF2 missed our pass mark (0.2 eV and 25%, with differences under 50% off and 85% right in sign). RPBE met it. Trends between faces are barely tested. No measured case had a halogen, a precursor or a large ligand, or was on Mo or a silicide.", "A random 162 steps were searched again on PET-MAD alone, about three times as hard and from another seed. In rev-vdW-DF2 its top was over 0.1 eV lower (about 14% of a typical barrier) in 24, and that much higher in 11. Only 10 of the lower ones were converged saddles that lead to the products, and those were at most 0.5 eV lower.", "As a test of the program alone, VASP made r²SCAN+rVV10 single points on the same structures for 1099 steps of smaller fragments without spin. Its barriers differed from our DFT code's by a mean 0.004 eV (0.6% of their mean size), and by at most 0.03."], "outcome": "On the lowest proposed path DFT couldn't converge this step's saddle, so the barrier is only an estimate, which may be too high or too low. The top is no stationary point: DFT relaxed it with its reacting coordinates held where PET-MAD's path was highest, and with springs on any other bond within the adsorbate that was about to part. ", "reaction_energy_eV": {"rev-vdW-DF2": -2.0, "r²SCAN+rVV10": -2.12, "optB88-vdW": -1.86, "RPBE": -2.07, "range": "0.26 eV, 13% of their mean size (0.26 eV without RPBE)", "signs": "agree"}, "in_rev-vdW-DF2": {"apart": {"SiI3N(C(CH3)(NCH(CH3)2))(CH(CH3)2)*": "N to 1 Ni; I to 1 Ni (×2)", "iPr-amd*": "N to 1 Ni; N to 1 Ni and 1 Si", "SiI3*": "I to 1 Ni; Si to 2 Ni; I to 2 Ni"}, "at_the_top": {"bonds_to_the_slab_Å": {"N6–Ni(s)": [2.02], "I29–Ni(s)": [2.57], "I30–Ni(s)": [2.5]}, "own_bonds_Å": {"C1–C5": 1.51, "C5–N6": 1.31, "N6–C7": 1.5, "C7–C9": 1.52, "C7–C13": 1.53, "C5–N17": 1.43, "N17–C18": 1.52, "C18–C20": 1.53, "C18–C24": 1.53, "N17–Si28": 1.81, "Si28–I29": 2.55, "Si28–I30": 2.52, "Si28–I31": 2.52}, "bader_charge_e": 0.0, "bader_charges_e": {"C1": 0.01, "C5": 0.94, "N6": -1.06, "C7": 0.31, "C9": 0.01, "C13": 0.01, "N17": -1.39, "C18": 0.29, "C20": 0.01, "C24": 0.01, "Si28": 1.66, "I29": -0.22, "I30": -0.28, "I31": -0.41}, "work_function_eV": {"clean": 4.96, "with_it": 3.95}, "d_band_centre_of_the_bonded_atoms_when_clean_eV": -1.44, "largest_move_of_a_slab_atom_Å": 0.27, "wavenumbers_cm-1": "20 25 33 42 50 57 64 77 80 100 102 113 120 137 140 148 158 170 195 204 220 237 256 278 282 285 308 348 360 366 394 429 456 472 500 542 575 663 791 803 863 896 896 905 923 927 946 1002 1005 1078 1096 1112 1118 1138 1151 1197 1294 1298 1321 1325 1344 1351 1353 1362 1372 1401 1410 1414 1420 1427 1429 1439 1443 1447 1447 1500 2771 2793 2908 2935 2937 2945 2959 2969 2983 3002 3006 3009 3010 3015 3020 3020 3073"}}, "notes": ["SiI3N(C(CH3)(NCH(CH3)2))(CH(CH3)2)* is taken as it lands from the gas, with no full bond from its Si to the slab. A form with one may be much lower, and may be the one in which it lands on another face.", "Whatever has over nine atoms other than H is in a wider cell than the rest. Each energy is taken against its own cell's clean slab.", "Past the top further bonds part, to give iPr-amd* + SiI2* + I*, so the path doesn't end at the equation's products, and any backward rate follows only from detailed balance.", "In RPBE the reactant lies above the free molecule at this structure, so that method's rates here mean little."], "run_times": ["a search for a fragment's poses with the learned potential PET-MAD (139 atoms): 1,477 s on 16 vCPUs (AMD EPYC).", "a search for a step's saddles with the learned potential PET-MAD (139 atoms): 10,271 s on 16 vCPUs (Intel Xeon).", "rev-vdW-DF2 search for a saddle and its ends in our DFT code, with the learned potential PET-MAD choosing the steps (139 atoms): 8,693 s on 16 vCPUs (AMD EPYC).", "rev-vdW-DF2 relaxation of a slab in our DFT code (108 atoms): 70 s on 16 vCPUs (AMD EPYC).", "rev-vdW-DF2 single point on a slab in our DFT code, with a search for lower electronic states, 3 runs (108 to 139 atoms): 65 to 1,024 s each on 16 vCPUs (AMD EPYC, Intel Xeon).", "r²SCAN+rVV10 single point on a slab in our DFT code, with a search for lower electronic states, 2 runs (108 to 139 atoms): 272 to 288 s each on 16 vCPUs (AMD EPYC).", "optB88-vdW single point on a slab in our DFT code, with a search for lower electronic states, 2 runs (108 to 139 atoms): 76 to 94 s each on 16 vCPUs (AMD EPYC, Intel Xeon).", "RPBE single point on a slab in our DFT code, with a search for lower electronic states, 2 runs (108 to 139 atoms): 66 to 70 s each on 16 vCPUs (AMD EPYC, Intel Xeon).", "searches for saddles and their ends with a learned potential, and not DFT (139 atoms): 30 s on one shared H100.", "rev-vdW-DF2 force constants of an adsorbate by finite differences in our DFT code, 6 runs (139 atoms): 1,106 to 2,957 s each on 16 vCPUs (AMD EPYC, Intel Xeon)."]}